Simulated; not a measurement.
{"formula": "PrCoIrO6", "space_group": "P312", "property": "effective masses", "method": {"name": "r²SCAN+U without spin–orbit coupling or phonons, as the bare bands' conductivity masses, averaged over each edge's carriers at 300 K", "program": "Our DFT code and BoltzTraP2 26.3.1"}, "notes": ["A carrier's mass is the harmonic mean over directions.", "The distance to the next band is the least at one k-point, among the states within 0.1 eV of the edge.", "The masses are averaged over magnetic domains.", "Spin–orbit coupling on its heavy atoms can change the masses markedly.", "Real 4f levels, which are left out, can lie within the gap, and then take the place of a band edge.", "The moments are held in their order, which a real crystal may have lost at 300 K. Another order, even of nearly the same energy, can halve or double a heavy mass.", "Values are capped at 50 mₑ. A heavier mass is only rough, and the interpolation's noise can make it far too light.", "These masses can depend strongly on the U, and with the same U two codes differed by a quarter in one of our tests. Real carriers in such a crystal may hop as small polarons, which are left out.", "The remaining notes are on the crystal's structure and ground state.", "Pr is calculated as trivalent, with its 4f electrons held in the core, so their moment and levels are left out. Its PAW file is pslibrary's, regenerated with an added f projector that was set by agreement with VASP.", "Pr's filled 4f level can really lie above the anions' bands, and narrow the gap greatly.", "With spin–orbit coupling a gap in r²SCAN+U is usually too narrow, so it needn't be nearer the real one than the gap without.", "The ground state's values with spin–orbit coupling are our DFT code's without it, plus the changes that VASP finds in r²SCAN+U, since our DFT code can't add it with our PAW files that hold 4f electrons in the core.", "The magnetic orders were compared without spin–orbit coupling, which is strong on Ir, and can change which is lowest.", "r²SCAN+U can choose the wrong magnetic order, or give one to a crystal that really has none."], "caution": "Some of these results are doubtful; see the notes after them.", "values": {"electron_mass_mₑ": 11, "electron_masses_by_direction_mₑ": {"in the ab plane": 8.1, "along c": "over 50"}, "electron_density_of_states_mass_mₑ": 13, "effective_density_of_conduction_states_at_300_K_per_cm3": 1.2e+21, "distance_to_the_next_conduction_band_of_its_spin_eV": 0.07, "hole_mass_mₑ": 4.0, "hole_masses_by_direction_mₑ": {"in the ab plane": 4.6, "along c": 3.2}, "hole_density_of_states_mass_mₑ": 6.9, "effective_density_of_valence_states_at_300_K_per_cm3": 4.6e+20, "distance_to_the_next_valence_band_of_its_spin_eV": 0.07}, "structure": {"cell": {"a": 5.049, "c": 5.153}, "sites": [["Pr", "1a", 0, 0, 0], ["Co", "1d", "1/3", "2/3", 0.5], ["Ir", "1f", "2/3", "1/3", 0.5], ["O", "6l", 0.0034, 0.3718, 0.2952]], "relaxed_in": "r²SCAN+U (U = 2.3 eV on Co)", "starting_structure": "a calculated one from the Alexandria database"}, "ground_state": {"method": "r²SCAN+U", "program": "our DFT code", "energy_above_hull_meV_per_atom": 20, "magnetic_order_without_4f_moments": "antiferromagnetic", "kind_of_order_is_decided_in_this_method": false}, "notes_on_the_results": {"notes": ["Electrons: 8.14 mₑ in the ab plane and 50 along c, with a harmonic mean of 11.3. Their density-of-states mass, with all bands and valleys, is 12.9 mₑ. At the edge's own wavevector, the next band of its spin lies 0.26 eV higher. Among the states within 0.1 eV of the edge, that vertical distance falls to about 0.07 eV.", "The gap of these bands, 0.66 eV, is well under HSE06's, 1.77, but HSE06 can overstate the gaps of such compounds, so either may be the nearer.", "The magnetic cell is twice as large as the crystal's primitive cell. That folds the bands, so the next band can be the same one, brought from another wavevector.", "The remaining notes are on the crystal's structure and ground state.", "The magnetic order is undecided, since the states that were compared may fill their orbitals differently.", "The ground state's band edges weren't searched for again with spin–orbit coupling, so its gap with that may be too wide.", "The crystal has moments on Ir, which has no U, and in our tests on such compounds the gap in r²SCAN+U was typically a third of HSE06's."], "on_the_method": {"known_error": "We have no test on magnets or on bands as narrow as its electrons' and holes', whose masses depend strongly on the functional and the U, and whose real carriers often hop as small polarons."}}, "run_times": {"this_property": ["Our DFT code, r²SCAN+U single point with band energies, 5 runs (18 atoms, 180 k-points, spin-polarised): from 66 s (bands at 78 k-points) to 3.1 min (bands at 320 k-points) on 16 vCPUs (Intel Xeon), summing to 10 min.", "BoltzTraP2, band interpolation and Boltzmann transport (18 atoms, 12 bands, 326 irreducible k-points): 11 s on 4 vCPUs (AMD EPYC).", "Together these used 2.7 vCPU-hours."]}}